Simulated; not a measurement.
{"formula": "Sr2VO4Cl", "space_group": "Pbcm", "property": "phonon spectrum", "method": {"name": "harmonic phonons by finite displacements in r²SCAN", "program": "The DFT code for the forces and phonopy 4.13 for the interpolation, with our own scripts for the force constants and sums", "known_error": "In our tests of r²SCAN on insulators without moments, the highest optical frequency at Γ, without any longitudinal shift, was typically 1.3% from the measured one (91 crystals) and the entropy at 298 K 1.2% (62), with nine in ten within about 6 and 4%, but one soft polar mode was 30% too low."}, "notes": ["The force constants are from frozen waves at 8 distinct wavevectors, on a superlattice that is at least 13 Å across.", "The LO–TO splitting is from Born charges and ε∞ found by perturbation theory with r²SCAN.", "The optical frequencies at Γ are without the shift of the longitudinal modes.", "The sums over the modes are given whether or not the crystal survives to each temperature, and leave out anharmonicity and thermal expansion.", "An instability between the calculated wavevectors could be missed, as could a weak one to a uniform strain.", "The Debye temperature is that of a Debye spectrum with the same mean frequency, and can lie far from the usual one, which rests on the sound waves.", "The dispersion's lines are in the reciprocal axes of the conventional cell, and run from Γ up to the wave that doubles the primitive cell. A point with * is interpolated, which is least sure for the lowest branches, and can make a real mode imaginary. At ζ = 0 the longitudinal modes have their shift for that direction. Only the lowest and the highest modes are listed, and … stands for the rest.", "Wavevectors q are in the reciprocal axes of the conventional cell.", "The remaining notes are on the crystal's structure and ground state.", "In our tests on thirteen oxides of pentavalent V, the gap in r²SCAN was from 13% narrower than the measured one to 30% wider, and more often wider."], "structure": {"cell": {"a": 6.554, "b": 7.505, "c": 11.493}, "sites": [["Sr", "4c", 0.1242, 0.25, 0], ["Sr", "4d", 0.364, 0.5335, 0.25], ["V", "4c", 0.6272, 0.25, 0], ["O", "8e", 0.2168, 0.5738, 0.0293], ["O", "8e", 0.4716, 0.2259, 0.619], ["Cl", "4d", 0.0121, 0.8118, 0.25]], "relaxed_in": "r²SCAN", "starting_structure": "a calculated one from the Materials Project"}, "values": {"has_imaginary_modes": false, "highest_frequency_cm-1": 921, "optical_frequencies_at_gamma_cm-1": [47, 51, 66, 69, 73, 73, 83, 93, 93, 97, 100, 102, 105, 108, 110, 110, 117, 119, 124, 127, 130, 131, 137, 143, 147, 149, 160, 161, 163, 164, 165, 167, 168, 174, 176, 181, 182, 182, 185, 189, 190, 190, 194, 198, 200, 205, 206, 206, 211, 217, 221, 227, 229, 234, 244, 254, 263, 325, 325, 328, 336, 342, 350, 356, 359, 371, 377, 379, 400, 401, 403, 411, 419, 423, 427, 432, 436, 800, 800, 815, 821, 823, 826, 831, 840, 845, 854, 858, 862, 866, 866, 868, 896], "highest_longitudinal_frequency_at_gamma_cm-1": 916, "frequencies_at_zone_boundary_cm-1": {"q = (0, 0, 1/2)": [35, 35, 41, 41, 47, 47, 80, 80, 84, 84, 93, 93, 94, 94, 102, 102, 106, 106, 113, 113, 114, 114, 134, 134, 140, 140, 144, 144, 155, 155, 163, 163, 167, 167, 170, 170, 176, 176, 177, 177, 181, 181, 192, 192, 197, 197, 201, 201, 205, 205, 212, 212, 229, 229, 234, 234, 237, 237, 266, 266, 326, 326, 331, 331, 350, 350, 353, 353, 374, 374, 391, 391, 402, 402, 415, 415, 429, 429, 431, 431, 811, 811, 812, 812, 830, 830, 840, 840, 856, 856, 864, 864, 866, 866, 891, 891], "q = (1/2, 0, 0)": [44, 53, 55, 60, 63, 67, 73, 74, 80, 82, 82, 100, 101, 103, 107, 111, 118, 122, 125, 131, 134, 134, 137, 139, 143, 145, 145, 147, 157, 158, 162, 162, 166, 167, 168, 171, 173, 176, 179, 180, 180, 182, 185, 187, 189, 199, 199, 200, 204, 205, 209, 215, 220, 221, 222, 233, 241, 246, 268, 274, 323, 324, 330, 332, 333, 345, 350, 354, 369, 376, 379, 402, 403, 403, 408, 410, 413, 433, 440, 448, 800, 802, 803, 825, 831, 835, 836, 840, 842, 844, 859, 862, 864, 877, 884, 921], "q = (1/2, 0, 1/2)": [49, 49, 69, 69, 70, 70, 79, 79, 82, 82, 91, 91, 104, 104, 106, 106, 113, 113, 122, 122, 132, 132, 144, 144, 149, 149, 149, 149, 154, 154, 158, 158, 166, 166, 167, 167, 177, 177, 179, 179, 181, 181, 184, 184, 187, 187, 202, 202, 206, 206, 215, 215, 218, 218, 238, 238, 238, 238, 272, 272, 326, 326, 330, 330, 339, 339, 360, 360, 364, 364, 391, 391, 403, 403, 406, 406, 426, 426, 444, 444, 802, 802, 812, 812, 833, 833, 834, 834, 855, 855, 862, 862, 865, 865, 900, 900], "q = (0, 1/2, 0)": [58, 58, 58, 58, 81, 81, 83, 83, 86, 86, 90, 90, 94, 94, 102, 102, 108, 108, 114, 114, 118, 118, 123, 123, 140, 140, 153, 153, 154, 154, 163, 163, 165, 165, 170, 170, 174, 174, 181, 181, 182, 182, 186, 186, 196, 196, 198, 198, 204, 204, 207, 207, 227, 227, 236, 236, 236, 236, 250, 250, 331, 331, 340, 340, 344, 344, 349, 349, 381, 381, 393, 393, 394, 394, 418, 418, 425, 425, 432, 432, 802, 802, 818, 818, 835, 835, 856, 856, 859, 859, 862, 862, 863, 863, 887, 887], "q = (0, 1/2, 1/2)": [65, 65, 65, 65, 70, 70, 70, 70, 89, 89, 89, 89, 103, 103, 103, 103, 109, 109, 109, 109, 133, 133, 133, 133, 139, 139, 139, 139, 160, 160, 160, 160, 165, 165, 165, 165, 178, 178, 178, 178, 189, 189, 189, 189, 194, 194, 194, 194, 201, 201, 201, 201, 236, 236, 236, 236, 240, 240, 240, 240, 338, 338, 338, 338, 344, 344, 344, 344, 387, 387, 387, 387, 405, 405, 405, 405, 429, 429, 429, 429, 813, 813, 813, 813, 842, 842, 842, 842, 859, 859, 859, 859, 878, 878, 878, 878], "q = (1/2, 1/2, 0)": [70, 70, 73, 73, 75, 75, 84, 84, 86, 86, 87, 87, 101, 101, 112, 112, 115, 115, 126, 126, 134, 134, 141, 141, 150, 150, 151, 151, 154, 154, 159, 159, 166, 166, 172, 172, 174, 174, 184, 184, 185, 185, 186, 186, 189, 189, 193, 193, 201, 201, 213, 213, 227, 227, 232, 232, 234, 234, 248, 248, 326, 326, 335, 335, 341, 341, 356, 356, 374, 374, 392, 392, 401, 401, 421, 421, 425, 425, 433, 433, 802, 802, 809, 809, 819, 819, 847, 847, 851, 851, 861, 861, 876, 876, 898, 898], "q = (1/2, 1/2, 1/2)": [72, 72, 72, 72, 75, 75, 75, 75, 89, 89, 89, 89, 107, 107, 107, 107, 129, 129, 129, 129, 137, 137, 137, 137, 144, 144, 144, 144, 158, 158, 158, 158, 170, 170, 170, 170, 174, 174, 174, 174, 186, 186, 186, 186, 191, 191, 191, 191, 207, 207, 207, 207, 232, 232, 232, 232, 240, 240, 240, 240, 330, 330, 330, 330, 348, 348, 348, 348, 383, 383, 383, 383, 413, 413, 413, 413, 426, 426, 426, 426, 808, 808, 808, 808, 830, 830, 830, 830, 858, 858, 858, 858, 887, 887, 887, 887]}, "dispersion_cm-1": {"(ζ, 0, 0)": {"ζ = 0": [0, 0, 0, 47, 51, 66, 69, 73, 73, 83, 93, 93, 97, 100, 105, 105, 108, "…", 862, 866, 868, 896, 916], "ζ = 1/4*": [30, 34, 47, 50, 68, 68, 71, 74, 84, 87, 91, 98, 99, 101, 103, "…", 863, 865, 875, 886, 919], "ζ = 1/2": [44, 53, 55, 60, 63, 67, 73, 74, 80, 82, 82, 100, 101, 103, 107, "…", 862, 864, 877, 884, 921]}, "(0, ζ, 0)": {"ζ = 0": [0, 0, 0, 51, 53, 66, 69, 73, 73, 83, 93, 93, 97, 100, 102, 105, 108, "…", 866, 866, 868, 881, 904], "ζ = 1/4*": [31, 32, 57, 63, 68, 71, 73, 78, 83, 88, 90, 92, 93, 95, 100, "…", 865, 867, 875, 876, 897], "ζ = 1/2": [58, 58, 58, 58, 81, 81, 83, 83, 86, 86, 90, 90, 94, 94, 102, 102, 108, 108, 114, 114, 118, 118, 123, 123, 140, 140, 153, 153, 154, 154, "…", 856, 856, 859, 859, 861, 861, 863, 863, 887, 887]}, "(0, 0, ζ)": {"ζ = 0": [0, 0, 0, 47, 51, 66, 70, 73, 73, 83, 93, 93, 97, 100, 102, 105, 108, "…", 866, 866, 868, 883, 896], "ζ = 1/4*": [17, 22, 35, 46, 53, 53, 63, 77, 83, 87, 91, 96, 96, 100, 100, 105, "…", 865, 866, 867, 886, 895], "ζ = 1/2": [35, 35, 41, 41, 47, 47, 81, 81, 84, 84, 93, 93, 94, 94, 102, 102, 106, 106, 113, 113, 114, 114, 134, 134, 140, 140, 144, 144, 155, 155, "…", 840, 840, 856, 856, 864, 864, 867, 867, 891, 891]}}, "density_of_states": {"bin_width_cm-1": 50, "percent_of_modes": [1, 13, 15, 21, 11, 2, 7, 6, 8, 0, 0, 0, 0, 0, 0, 0, 8, 8, 1]}, "mean_frequency_cm-1": 315, "mean_frequency_by_element_cm-1": {"Sr": 131, "V": 430, "O": 423, "Cl": 139}, "debye_temperature_of_the_mean_frequency_K": 605, "widest_gap_cm-1": 352, "branch_groups": [{"branches": 60, "range_cm-1": [0, 275], "kinetic_energy_percent": {"Sr": 40, "O": 31, "Cl": 20}}, {"branches": 20, "range_cm-1": [322, 448], "kinetic_energy_percent": {"O": 89, "V": 10}}, {"branches": 16, "range_cm-1": [800, 921], "kinetic_energy_percent": {"O": 75, "V": 25}}], "zero_point_energy_meV_per_atom": 58.6, "vibrational_free_energy_meV_per_atom": {"50 K": 58, "100 K": 56, "200 K": 42, "298 K": 20, "600 K": -85, "1000 K": -279}, "vibrational_entropy_J_per_K_mol_atoms": {"50 K": 2.3, "100 K": 7.8, "200 K": 17.7, "298 K": 25.2, "600 K": 40.4, "1000 K": 52.6}, "isochoric_heat_capacity_J_per_K_mol_atoms": {"50 K": 4.9, "100 K": 11.2, "200 K": 17.2, "298 K": 20.0, "600 K": 23.2, "1000 K": 24.3}, "isochoric_specific_heat_at_298_K_J_per_g_K": 0.491, "mean_on_site_force_constant_N_per_m": {"Sr": 105, "V": 838, "O": 233, "Cl": 46}, "rms_displacement_along_one_axis_at_298_K_Å": {"Sr": 0.092, "V": 0.075, "O": 0.1, "Cl": 0.14}, "rms_displacement_along_one_axis_at_0_K_Å": {"Sr": 0.042, "V": 0.039, "O": 0.061, "Cl": 0.064}, "rms_displacement_by_axis_at_298_K_Å": {"Sr": {"a": 0.094, "b": 0.085, "c": 0.096}, "V": {"a": 0.074, "b": 0.074, "c": 0.077}, "O": {"a": 0.099, "b": 0.097, "c": 0.104}, "Cl": {"a": 0.141, "b": 0.166, "c": 0.108}}}, "ground_state": {"method": "r²SCAN", "program": "dft", "energy_above_hull_meV_per_atom": 0, "magnetic_order": "none"}, "notes_on_the_results": {"notes": ["The zone's boundary is listed only where a wave doubles the cell. The softest mode there has 56% of its kinetic energy on Sr, 19% on O and 16% on V, and moves the atoms mostly along a."]}, "run_times": {"this_property": ["r²SCAN single point (32 atoms, 32 k-points): 50 s on 4 vCPUs (AMD EPYC).", "r²SCAN single point, 118 runs: from 11 s (32 atoms, 32 k-points) to 81 s (64 atoms, 16 k-points) on 16 vCPUs, summing to 65 min.", "r²SCAN DFPT permittivity and Born charges with their ground state (32 atoms, 18 k-points, further k-points of its own for the field's response): 27 s on 16 vCPUs (AMD EPYC).", "phonopy, phonon spectrum and thermal properties from given force constants (32 atoms): 14 s on 4 vCPUs (Intel Xeon).", "phonopy, phonon density of states from given force constants (32 atoms): 3 s on 4 vCPUs (Intel Xeon).", "phonopy, phonon dispersion from given force constants (32 atoms): 3 s on 4 vCPUs (Intel Xeon).", "Together these used 17 vCPU-hours."]}}